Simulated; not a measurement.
{"formula": "LaBr3", "space_group": "P6_3/m", "property": "Bader charges", "method": {"name": "r²SCAN+rVV10, with Bader's analysis of the density", "program": "our DFT code", "known_error": "In our tests on over 100 crystals, our DFT code's and VASP's mean charges of an element differed by 0.01 e in the median, and by about 0.3 e at most, in perchlorates, where our DFT code's match a calculation with all the electrons."}, "notes": ["A Bader charge is not an oxidation state: in a salt it's usually smaller, and in an alloy it also counts how the atoms share the space.", "Our own script averages the atoms' charges, and gives any maximum of the density on a bond between two like atoms of a non-metal or metalloid to those atoms.", "The remaining notes are on the crystal's structure and ground state.", "Only estimates put some other structures of this formula higher, so one may still be lower. They rest partly on a stored DFT result in VASP's r²SCAN+rVV10, shifted by a fit to the scale of our DFT code's r²SCAN+rVV10, and partly on a structure that a learned potential relaxed, and DFT didn't.", "The gap of a halide in r²SCAN+rVV10 is typically 25 to 35% too narrow, by our tests."], "values": {"mean_charges_e": {"La": 2.02, "Br": -0.67}, "mean_basin_volumes_Å3": {"La": 20.7, "Br": 33.1}}, "structure": {"cell": {"a": 7.964, "c": 4.509}, "sites": [["La", "2c", "1/3", "2/3", 0.25], ["Br", "6h", 0.3841, 0.086, 0.25]], "relaxed_in": "r²SCAN+rVV10", "starting_structure": "a measured one from the Crystallography Open Database"}, "ground_state": {"method": "r²SCAN+rVV10", "program": "our DFT code", "energy_above_hull_meV_per_atom": 0, "magnetic_order": "none"}, "notes_on_the_results": {"notes": ["The basins leave out 3% of the cell, where the density is under 0.001 electrons per bohr³."]}, "run_times": {"this_property": ["Our DFT code, r²SCAN+rVV10 single point with Bader charges (8 atoms, 200 k-points): 16 s on 4 vCPUs (AMD EPYC)."]}}